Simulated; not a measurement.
{"formula": "RbIn2PuBr6", "space_group": "R3", "property": "Bader charges", "method": {"name": "r²SCAN+U (U = 1 eV on Pu), with Bader's analysis of the density", "program": "our DFT code", "known_error": "In our tests on over 100 crystals, our DFT code's and VASP's mean charges of an element differed by 0.01 e in the median, and by about 0.3 e at most, in perchlorates, where our DFT code's match a calculation with all the electrons."}, "notes": ["A Bader charge is not an oxidation state: in a salt it's usually smaller, and in an alloy it also counts how the atoms share the space.", "Our own script averages the atoms' charges, and gives any maximum of the density on a bond between two like atoms of a non-metal or metalloid to those atoms.", "The values leave out spin–orbit coupling.", "The remaining notes are on the crystal's structure and ground state.", "r²SCAN+U can choose the wrong magnetic order, or give one to a crystal that really has none."], "caution": "The crystal's structure or ground state is in some doubt; see the notes after the results.", "structure": {"cell": {"a": 8.281, "c": 20.549}, "sites": [["Rb", "3a", 0, 0, 0], ["In", "3a", 0, 0, 0.2085], ["In", "3a", 0, 0, 0.7207], ["Pu", "3a", 0, 0, 0.515], ["Br", "9b", 0.0653, 0.348, 0.1089], ["Br", "9b", 0.0706, 0.6778, 0.2736]], "relaxed_in": "r²SCAN+U (U = 1 eV on Pu)", "starting_structure": "a calculated one from the Alexandria database"}, "values": {"mean_charges_e": {"Rb": 0.86, "In": 0.75, "Pu": 1.95, "Br": -0.72}, "mean_basin_volumes_Å3": {"Rb": 29.1, "In": 34.0, "Pu": 21.9, "Br": 43.3}}, "ground_state": {"method": "r²SCAN+U", "program": "our DFT code", "energy_above_hull_meV_per_atom": 37, "magnetic_order": "ferromagnetic", "kind_of_order_is_decided_in_this_method": false}, "notes_on_the_results": {"notes": ["The basins leave out 7% of the cell, where the density is under 0.001 electrons per bohr³.", "The remaining notes are on the crystal's structure and ground state.", "The ground state's moments on plutonium are the spins alone, without the orbital moments that spin–orbit coupling brings. The real moments on plutonium, and their order, may be quite different, or they may vanish.", "The magnetic order is undecided, since the lowest states are too close to rank with confidence. The spins lie 8.2 Å or more apart and hardly couple, so they would be paramagnetic at all but the lowest temperatures.", "The gap depends on the order: in r²SCAN+U and on the same k-points, another state, with opposed spins and no net moment, has a gap that is 0.06 eV wider.", "An order of the f orbitals strains the crystal by up to 0.9% and shifts atoms by up to 0.05 Å, which is averaged out in the structure that is given."]}, "run_times": {"this_property": ["Our DFT code, r²SCAN+U single point with Bader charges (10 atoms, 144 k-points, spin-polarised): 66 s on 16 vCPUs (AMD EPYC)."]}}